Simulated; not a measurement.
{"formula": "La6Ru2Au", "space_group": "C2/m", "property": "plasma frequency and Fermi velocity", "method": {"name": "r²SCAN", "program": "The DFT code and BoltzTraP2 26.3.1", "known_error": "In our tests on 28 metals, its plasma frequencies missed the measured ones by 13% in the median and were mostly too high, most of all in the magnets Fe and FeSn, at 1.7 and 2.6 times the measured."}, "notes": ["BoltzTraP2 interpolated the bands from 1713 irreducible k-points. The sums over the Fermi surface are at 300 K, without spin–orbit coupling. The plasma frequency is Drude's, unscreened. All electrons are taken to have one mean free path λ, which isn't calculated. Correlations that make electrons heavier are left out."], "structure": {"cell": {"a": 10.586, "b": 5.273, "c": 9.238, "beta": 100.49}, "sites": [["La", "4i", 0.062, 0, 0.3369], ["La", "4i", 0.3145, 0, 0.8908], ["La", "4i", 0.3787, 0, 0.3419], ["Ru", "4i", 0.2754, 0, 0.6268], ["Au", "2a", 0, 0, 0]], "relaxed_in": "r²SCAN", "starting_structure": "a calculated one from the Alexandria database"}, "values": {"plasma_frequency_eV": 2.98, "rms_fermi_velocity_1e5_m_per_s": 3.25, "resistivity_times_mean_free_path_1e-16_ohm_m2": 19.3, "lowest_plasma_frequency_eV": 2.85, "highest_plasma_frequency_eV": 3.08, "resistivity_times_mean_free_path_along_best_axis_1e-16_ohm_m2": 18.9, "resistivity_times_mean_free_path_along_worst_axis_1e-16_ohm_m2": 19.6}, "ground_state": {"method": "r²SCAN", "program": "dft", "energy_above_hull_meV_per_atom": 57, "magnetic_order": "none"}, "notes_on_the_results": {"notes": ["The plasma frequency is 3.08 eV at 14° from the normal to the ab plane, 3.01 along b and 2.85 at 14° from a, with a root mean square of 2.98. On their own k-mesh, these sums have 0.91 states per eV and atom at the Fermi level.", "The resistivity times λ is 18.9 × 10⁻¹⁶ Ω m² at 21° from the normal to the ab plane, 19.4 along b and 19.6 at 16° from [10−1], with a harmonic mean of 19.3."]}, "run_times": {"this_property": ["r²SCAN single point with band energies, 8 runs (9 atoms, 180 k-points): from 14 s (bands at 86 k-points) to 58 s (bands at 642 k-points) on 16 vCPUs, summing to 4.1 min.", "BoltzTraP2, band interpolation and Boltzmann transport, 4 runs (9 atoms): from 3 s (6 bands, 86 irreducible k-points) to 13 s (8 bands, 1,713 irreducible k-points) on 4 vCPUs (AMD EPYC), summing to 23 s.", "Together these used 67 vCPU-minutes."]}}